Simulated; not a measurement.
{"formula": "BaMgZn2Al", "space_group": "I-4m2", "property": "surface energy and work function", "of": {"face": "(0 0 1)", "termination": "half a plane of Ba, with Zn at 1.35 Å beneath it as cut"}, "method": {"name": "r²SCAN on a slab", "program": "dft", "known_error": "In our r²SCAN tests, work functions were 0.2 eV too low on average and up to 0.7 (37 faces of 16 crystals), and five elements' mean surface energies within 21% of measurement; compounds' are untested."}, "notes": ["The surface stress is rough: in our test on one face of a metal, it went from 0.8 to 1.9 N/m with the mesh and the thickness.", "The cut leaves half of one plane on each side, and a face that ends in a whole plane can have very different values.", "The cut breaks 19.1 Ba–Zn (3.50 Å), 9.6 Ba–Al (3.65 Å), 9.6 Ba–Mg (3.65 Å) and 4.8 Zn–Zn (2.69 Å) bonds per nm², for the two new faces together.", "The slab is bare and stoichiometric. A learned potential (PET-OMat) chose its cut and starting positions, from which r²SCAN relaxed it. A reconstruction may have been missed, and no other thickness was tried."], "caution": "Some of these results are doubtful; see the notes after them.", "values": {"surface_energy_J_per_m2": 0.83, "work_function_eV": 1.82, "tensile_surface_stress_averaged_over_directions_N_per_m": -0.2, "outer_atoms_move_out_from_slab_middle_A": {"Ba": -0.31}}, "structure": {"cell": {"a": 4.574, "c": 11.401}, "sites": [["Ba", "2a", 0, 0, 0], ["Mg", "2c", 0, 0.5, 0.25], ["Zn", "4e", 0, 0, 0.3819], ["Al", "2d", 0, 0.5, 0.75]], "relaxed_in": "r²SCAN", "starting_structure": "a calculated one from the Alexandria database", "slab": {"atoms": 20, "thickness_A": 11.4, "surface_cell": {"a": 6.47, "b": 6.47, "gamma": 90.0}}}, "ground_state": {"method": "r²SCAN", "program": "dft", "energy_above_hull_meV_per_atom": 24, "magnetic_order": "ferromagnetic", "kind_of_order_is_decided_in_this_method": false}, "notes_on_the_results": {"notes": ["The slab loses the crystal's weak moments, of up to 0.06 μB, so its energy is counted from the crystal without them. A run can lose moments even where they would lower its energy, so a slab with moments may be lower.", "Another cut of this face gives 0.84 J/m², as the mean of its two sides.", "The remaining notes are on the crystal's structure and ground state.", "The magnetic order is undecided, since no order with opposed spins was tried. DFT often gives a metal weak moments that the real one lacks, so this one's may not be real."]}, "run_times": {"this_property": ["The learned potential PET-OMat, first guess at the structure, which DFT may not use (5 atoms): 7 s on 4 vCPUs (AMD EPYC).", "The learned potential PET-OMat, screening and relaxations of candidate slabs, 3 runs (at most 96 atoms): from 34 s (1 face) to 3.2 min (13 faces) on 16 vCPUs (AMD EPYC), summing to 4.4 min.", "r²SCAN relaxation in a fixed cell, 10 runs (spin-polarised, cell with vacuum): from 61 s (10 atoms, 64 k-points, 5 steps) to 7.7 min (30 atoms, 24 k-points, 5 steps) on 16 vCPUs, summing to 27 min.", "r²SCAN single point, 10 runs: from 24 s (20 atoms, 81 k-points, cell with vacuum) to 14 min (30 atoms, 54 k-points, spin-polarised, cell with vacuum) on 16 vCPUs, summing to 24 min.", "r²SCAN single point, 3 runs: from 30 s (5 atoms, 12×12×12 k-mesh) to 2.5 min (5 atoms, 1,944 k-points) on 4 vCPUs (Intel Xeon), summing to 4.5 min.", "Together these used 15 vCPU-hours.", "These runs were for 5 cuts of its faces together."]}}